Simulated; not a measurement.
{"formula": "CuMoF6", "space_group": "P-1", "property": "dielectric response", "method": {"name": "PBEsol+U (U = 7 eV on Cu and 4.38 eV on Mo) perturbation theory, at 0 K, in its magnetic order", "program": "dft", "known_error": "In our tests of PBEsol on magnetic insulators, nearly all with a U, the electronic permittivity was typically 17% above the measured one (17 crystals, whose mean errors ran from 5 to 40%), and the static one typically 15% off, mostly too high, and at worst by about 43% (19, many measured at room temperature), but no tested crystal had a moment on a 4d or 5d metal."}, "notes": ["The indices and the reflectance, at normal incidence, hold well below the gap and above the vibrations, and the polarisability is by Clausius and Mossotti's relation. A single permittivity is a mean over directions, and the single index and the reflectance follow from the mean electronic permittivity. The principal indices are listed lowest first, and the birefringence is their spread.", "Tensors have x along a and y in the plane of a and b, and a Born tensor is that of the atom at its site's listed position, with a row for each direction of the field. An element's sites are numbered in the structure's order.", "The listed frequencies are harmonic, at Γ and transverse, with each degenerate set given once. Stability away from Γ wasn't calculated.", "The remaining notes are on the crystal's structure and ground state.", "The gap in r²SCAN+U may be too narrow, but a U on Mo or W can also open a gap in a crystal that is really a metal.", "r²SCAN+U can choose the wrong magnetic order, or give one to a crystal that really has none."], "caution": "Some of these results are doubtful; see the notes after them.", "structure": {"cell": {"a": 4.938, "b": 5.077, "c": 5.443, "alpha": 62.46, "beta": 88.78, "gamma": 61.71}, "sites": [["Cu", "1a", 0, 0, 0], ["Mo", "1f", 0.5, 0, 0.5], ["F", "2i", 0.1234, 0.1226, 0.2601], ["F", "2i", 0.2404, 0.1438, 0.7559], ["F", "2i", 0.4114, 0.4668, 0.2615]], "relaxed_in": "r²SCAN+U (U = 2.7 eV on Mo)", "starting_structure": "a calculated one from the Materials Project"}, "values": {"static_permittivity": 7.18, "electronic_permittivity": 3.12, "ionic_permittivity": 4.06, "refractive_index": 1.77, "principal_refractive_indices": [1.639, 1.786, 1.866], "birefringence": 0.226, "reflectance_below_the_gap": 0.077, "electronic_polarisability_Å3_per_formula_unit": 10.5, "static_permittivity_tensor": [[6.86, 0.21, 1.31], [0.21, 6.75, -0.77], [1.31, -0.77, 7.93]], "electronic_permittivity_tensor": [[3.28, -0.02, -0.14], [-0.02, 2.83, 0.28], [-0.14, 0.28, 3.25]], "born_charges_e": [{"site": "Cu", "mean": 2.58, "tensor": [[2.69, 0.33, -0.13], [-0.29, 2.3, 0.14], [-0.08, 0.18, 2.76]]}, {"site": "Mo", "mean": 4.28, "tensor": [[4.32, -0.38, 0.16], [0.83, 4.23, -0.48], [0.5, -0.33, 4.28]]}, {"site": "F1", "mean": -1.17, "tensor": [[-1.67, -0.3, -0.8], [-0.44, -0.67, -0.26], [-0.96, -0.2, -1.17]]}, {"site": "F2", "mean": -1.1, "tensor": [[-1.17, 0.57, 0.69], [0.45, -0.97, -0.48], [0.63, -0.57, -1.17]]}, {"site": "F3", "mean": -1.16, "tensor": [[-0.66, -0.25, 0.09], [-0.28, -1.63, 0.91], [0.12, 0.84, -1.19]]}], "infrared_active_frequencies_cm-1": [132, 143, 168, 187, 207, 215, 258, 322, 391, 518, 522, 550], "permittivity_that_each_adds": [0.64, 1.09, 0.39, 0.19, 0.19, 0.03, 0.11, 0.08, 0.07, 0.41, 0.46, 0.39], "other_optical_frequencies_cm-1": [105, 117, 197, 222, 247, 282, 452, 507, 613], "highest_polar_longitudinal_frequency_cm-1": 665}, "ground_state": {"method": "r²SCAN+U", "program": "dft", "energy_above_hull_meV_per_atom": 0, "magnetic_order": "ferrimagnetic"}, "notes_on_the_results": {"notes": ["Perturbation theory here doesn't take r²SCAN+U with spin, so the crystal was relaxed again in PBEsol+U, with a U of 7 eV on Cu and 4.38 eV on Mo. These results are for that crystal, and the structure that is given is the one from which it began. The new cell is 2.8% larger, and its gap on the k-mesh is 1.35 eV.", "Of the 4.06 that the ions add to the mean permittivity, 1.09 comes from the vibration at 143 cm⁻¹ (kinetic energy 54% Cu and 41% F), 0.64 from that at 132 cm⁻¹ (79% F and 18% Cu) and 0.46 from that at 522 cm⁻¹ (79% F and 21% Mo). The polar vibrations' mean frequency, weighted by what each adds and taken over inverse squares, is 182 cm⁻¹.", "The lowest optical vibration's kinetic energy is 100% F, and the highest one's 100% F.", "With so narrow a gap the electronic permittivity can be far off.", "The structure's symmetry forbids piezoelectricity."]}, "run_times": {"this_property": ["PBEsol+U single point, 4 runs (8 atoms, spin-polarised): from 6 s (48 k-points, light settings) to 16 s (90 k-points) on 4 vCPUs, summing to 42 s.", "PBEsol+U single point (8 atoms, 392 k-points, spin-polarised): 17 s on 16 vCPUs (AMD EPYC).", "PBEsol+U search for the lowest filling of the orbitals, 2 runs (8 atoms, 3×3×3 k-mesh, spin-polarised, light settings): 9 to 14 s each on 4 vCPUs.", "PBEsol+U relaxation (8 atoms, 90 k-points, spin-polarised, 8 steps): 38 s on 16 vCPUs (AMD EPYC).", "PBEsol+U single point with band energies, 3 runs (8 atoms, 392 k-points, spin-polarised): from 9 s (bands at 15 k-points) to 19 s (bands at 45 k-points) on 16 vCPUs (AMD EPYC), summing to 40 s.", "PBEsol+U DFPT Γ-point phonons, permittivity and Born charges with their ground state (8 atoms, 6×6×6 k-mesh, 6×6×6 k-mesh for the field's response in a reduced basis, spin-polarised): 3.5 min on 16 vCPUs (AMD EPYC).", "Together these used 85 vCPU-minutes."]}}